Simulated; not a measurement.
{"material": "amorphous SiO₂/largely crystalline HfO₂ with an oxide layer of 50% B and 50% In", "family": "dipole layers between amorphous silica and largely crystalline hafnia", "design": {"dopant": "B", "codopant": "In", "share": 50}, "added_cations_1e14_per_cm2": {"B": 3.63, "In": 3.63}, "method": "Learned potentials made this structure. NEP89 quenched the two films, and PET-MAD relaxed them, and then, with every mass set to 25 u, melted the middle of the stack at 5000 K, held it at 3200 K for 4.5 ps, cooled it to 1400 K in 9 ps and then to 100 K, and relaxed it. r²SCAN at 500 eV (PAW, Γ point, dipole correction) then relaxed it for up to 12 steps, towards 0.12 eV/Å. Atoms tagged 0 stayed where the potentials put them, and those tagged 2 moved as one body. The undoped stacks' and crystalline oxides' values were calculated beforehand in the DFT code, with the same PAW files. A threshold shift is the vacuum step of a blank, which is the same stack with a layer of HfO₂, less this stack's.", "check_against_measurements": "This method missed its check: for six elements, differences between mean shifts were 0.32 V off, where 0.25 was allowed and predicting no change gives 0.44. That supports a large change's direction, and not its size. The other quantities are unchecked. No measured shift was compared for B. No measured shift was compared for In.", "limits": "There is no silicon channel, gate metal or fixed charge, and the layer was put at the interface by hand. The potentials have no explicit long-range electrostatics. PET-MAD's energies favour large dipoles more than r²SCAN's do, so it probably exaggerates differences between layers. The slab's free faces can set its gap. The melt's height is fixed by an assumed volume for each oxide, which the added thickness mostly repeats.", "note": "This is one small glass. Its step scatters from glass to glass by 0.6 to 1.2 V, depending on the layer, so only the mean of many is a prediction. A state's shares are as the DFT code divides it among the atoms, and another division would give other shares.", "zero_of_the_shifts": "The blank only adds HfO₂ to HfO₂, which should shift nothing, yet its vacuum step lies 0.26 ± 0.05 V from that of the stack with no layer, for an unknown cause. So the zero of these shifts is unsure by about that much, and those from the blank were mostly more negative than the measured ones. This layer's mean shift is negative from the blank and positive from the stack with no layer, so the calculation doesn't show which way it moves a threshold.", "threshold_shift_of_all_cells_V": {"mean": -0.071, "standard_error": 0.074, "cells": 126, "mean_from_the_stack_with_no_layer": 0.189}, "r2SCAN": {"vacuum_step_hafnia_less_silica_eV": -1.23, "slab_gap_eV": 3.617, "highest_filled_state_shares": {"Si": 0.01, "O": 0.94, "Hf": 0.01, "In": 0.01, "B": 0.03}, "lowest_empty_state_shares": {"Si": 0.02, "O": 0.56, "Hf": 0.07, "In": 0.33, "B": 0.02}, "threshold_shift_V": 0.378, "largest_force_left_eV_per_angstrom": 0.048, "dopants": {"B": {"effective_coordination_number": 3.14, "oxygen_bond_angstrom": 1.395, "share_of_its_oxygens_on_Si": 0.17, "share_of_its_oxygens_on_Hf": 0.58}, "In": {"effective_coordination_number": 4.35, "oxygen_bond_angstrom": 2.107, "share_of_its_oxygens_on_Si": 0.27, "share_of_its_oxygens_on_Hf": 0.53}}, "Si_O_Si_bridges": 44, "oxygens_on_one_Si": 8, "O_O_bonds": 0}, "structure_from_the_learned_potentials": {"cell_angstrom": [10.5, 10.5, 29.0], "elements": "Si O Si O O O O O O Si O O O O Si Si O Si O Si O O O O Si O Si Si O O Si O O Si Si Si O O O Si O Si O O O Si Si Si Si O O O O O O O O O O O Si Si O O Si O O Si O O O O O O O Hf Hf O O Hf O O O Hf O O Hf O Hf O O Hf O Hf O O Hf Hf O O Hf O O Hf O O O O Hf Hf Hf O O O O O Hf O Hf O O O O O O O O Hf Hf O O O Hf Hf Hf O O O O O O Hf Hf O O In O O O In B B O In B O O B In O O O O O", "tags": "00010100001101010001111001111001111101100101001000011001000111011110001111212111112121212121211111221211212122221112212222211211122122121222122211111111111111111111", "positions_angstrom": [[9.522, 5.212, 6.505], [1.116, 10.161, 7.716], [8.882, 2.516, 6.499], [1.951, 9.737, 11.796], [2.77, 6.05, 5.673], [8.172, 2.997, 12.513], [8.828, 3.955, 5.722], [6.67, 3.954, 9.071], [2.35, 8.626, 5.791], [1.227, 9.735, 6.126], [0.627, 7.422, 12.49], [9.491, 5.304, 12.597], [7.623, 1.512, 6.232], [4.458, 8.4, 10.04], [9.323, 7.994, 6.445], [3.356, 4.433, 9.252], [2.025, 3.406, 5.411], [4.542, 7.228, 8.956], [2.175, 1.933, 7.461], [2.943, 0.328, 11.126], [8.235, 0.947, 10.95], [0.776, 1.786, 9.654], [2.525, 1.826, 11.613], [5.944, 7.46, 8.137], [6.15, 8.318, 6.757], [4.479, 10.475, 11.59], [9.627, 6.872, 12.134], [10.214, 8.008, 9.548], [2.877, 0.302, 9.509], [8.635, 5.38, 7.873], [1.447, 2.0, 6.004], [6.809, 9.438, 10.425], [6.064, 2.29, 11.021], [5.385, 9.15, 11.124], [9.322, 3.898, 11.819], [1.411, 2.751, 10.831], [1.71, 0.561, 5.283], [4.236, 3.111, 9.467], [5.459, 8.245, 12.453], [3.375, 7.465, 6.241], [9.518, 6.581, 5.663], [7.245, 1.754, 12.005], [7.717, 8.217, 6.338], [4.218, 5.774, 9.625], [3.365, 7.484, 7.867], [2.111, 4.739, 6.387], [1.808, 8.113, 11.637], [8.258, 4.146, 8.848], [6.875, 0.624, 7.398], [3.033, 4.495, 7.682], [9.944, 7.774, 7.951], [1.702, 0.736, 20.055], [0.252, 3.138, 11.866], [5.924, 9.937, 6.85], [8.842, 2.826, 8.097], [9.569, 9.433, 10.007], [4.935, 7.755, 5.786], [0.576, 4.932, 6.885], [10.242, 9.147, 5.757], [1.286, 7.92, 10.058], [8.163, 10.211, 9.899], [5.768, 2.686, 9.493], [5.98, 1.523, 8.39], [9.411, 6.956, 10.515], [6.14, 5.886, 16.443], [8.965, 4.215, 10.279], [8.638, 7.694, 13.081], [1.67, 0.915, 8.614], [10.326, 1.927, 6.127], [8.086, 10.448, 8.243], [2.057, 4.122, 10.196], [0.306, 10.142, 17.204], [4.79, 5.145, 16.011], [9.094, 3.272, 16.368], [1.463, 4.653, 23.712], [2.077, 0.647, 16.34], [8.468, 6.098, 22.182], [1.8, 3.688, 19.853], [5.729, 7.333, 17.134], [10.25, 7.122, 19.374], [7.397, 1.001, 17.834], [2.425, 4.757, 17.294], [6.711, 2.262, 21.706], [10.158, 3.54, 19.836], [1.456, 2.209, 23.65], [4.27, 3.72, 18.83], [3.211, 3.505, 23.289], [8.184, 3.412, 19.567], [6.713, 3.512, 23.293], [5.896, 2.77, 16.78], [4.966, 9.903, 23.709], [3.046, 5.381, 19.153], [10.21, 7.505, 21.691], [3.976, 8.374, 16.177], [8.56, 0.482, 20.157], [3.126, 9.803, 17.688], [10.369, 0.116, 19.235], [3.161, 2.218, 19.597], [6.716, 10.232, 21.896], [8.468, 9.91, 23.707], [6.689, 0.179, 19.493], [3.216, 4.976, 21.897], [1.434, 6.234, 20.118], [6.509, 6.903, 19.23], [10.212, 10.231, 21.885], [7.256, 5.905, 15.313], [3.21, 2.255, 21.701], [2.778, 1.932, 17.654], [4.966, 0.846, 22.187], [10.216, 8.759, 23.275], [1.463, 0.843, 22.174], [10.204, 2.259, 21.695], [3.518, 2.05, 15.229], [6.111, 8.859, 19.254], [0.201, 6.098, 15.582], [8.464, 2.217, 23.658], [4.966, 6.094, 22.185], [3.289, 7.344, 18.5], [3.217, 8.757, 23.279], [6.726, 7.51, 21.7], [3.219, 7.503, 21.696], [3.218, 10.228, 21.888], [4.96, 4.655, 23.717], [2.159, 7.504, 15.962], [9.254, 8.922, 18.552], [1.465, 7.462, 23.644], [4.846, 0.882, 20.008], [2.963, 8.962, 19.49], [7.555, 3.203, 17.725], [8.475, 7.466, 23.657], [6.715, 4.983, 21.903], [5.674, 9.886, 15.702], [8.464, 0.85, 22.18], [1.465, 6.089, 22.178], [4.058, 3.407, 16.673], [4.958, 2.212, 23.662], [10.341, 2.039, 18.63], [4.971, 7.463, 23.655], [8.465, 4.66, 23.714], [10.214, 4.976, 21.893], [4.944, 6.054, 20.045], [6.721, 8.76, 23.285], [10.211, 3.506, 23.285], [1.466, 9.903, 23.7], [9.078, 1.115, 15.264], [4.788, 0.668, 14.293], [8.968, 8.819, 16.137], [1.045, 8.827, 19.661], [8.391, 6.535, 19.986], [7.594, 10.442, 15.978], [9.918, 8.924, 17.233], [0.957, 7.082, 16.249], [3.106, 9.989, 15.076], [8.838, 7.054, 14.978], [4.298, 7.756, 13.061], [4.336, 7.608, 14.391], [3.181, 7.5, 12.256], [9.737, 2.133, 15.785], [0.498, 4.285, 16.743], [0.629, 2.258, 15.821], [6.863, 5.233, 17.823], [0.213, 7.647, 17.327], [6.572, 0.988, 13.261], [10.19, 5.125, 18.529]]}, "structure_after_r2SCAN": {"cell_angstrom": [10.5, 10.5, 29.0], "elements": "Si O Si O O O O O O Si O O O O Si Si O Si O Si O O O O Si O Si Si O O Si O O Si Si Si O O O Si O Si O O O Si Si Si Si O O O O O O O O O O O Si Si O O Si O O Si O O O O O O O Hf Hf O O Hf O O O Hf O O Hf O Hf O O Hf O Hf O O Hf Hf O O Hf O O Hf O O O O Hf Hf Hf O O O O O Hf O Hf O O O O O O O O Hf Hf O O O Hf Hf Hf O O O O O O Hf Hf O O In O O O In B B O In B O O B In O O O O O", "tags": "00010100001101010001111001111001111101100101001000011001000111011110001111212111112121212121211111221211212122221112212222211211122122121222122211111111111111111111", "positions_angstrom": [[9.522, 5.212, 6.505], [1.116, 10.161, 7.716], [8.882, 2.516, 6.499], [1.975, 9.726, 11.766], [2.77, 6.05, 5.673], [8.202, 3.006, 12.514], [8.828, 3.955, 5.722], [6.67, 3.954, 9.071], [2.35, 8.626, 5.791], [1.227, 9.735, 6.126], [0.633, 7.438, 12.406], [9.498, 5.34, 12.538], [7.623, 1.512, 6.232], [4.471, 8.464, 9.972], [9.323, 7.994, 6.445], [3.368, 4.431, 9.251], [2.025, 3.406, 5.411], [4.542, 7.228, 8.956], [2.175, 1.933, 7.461], [2.938, 0.336, 11.107], [8.345, 0.983, 10.894], [0.776, 1.78, 9.655], [2.519, 1.823, 11.601], [5.944, 7.46, 8.137], [6.15, 8.318, 6.757], [4.489, 10.497, 11.584], [9.643, 6.891, 12.006], [10.262, 8.015, 9.512], [2.895, 0.316, 9.493], [8.635, 5.38, 7.873], [1.447, 2.0, 6.004], [6.836, 9.506, 10.408], [6.128, 2.239, 11.017], [5.409, 9.183, 11.058], [9.336, 3.912, 11.806], [1.413, 2.755, 10.826], [1.71, 0.561, 5.283], [4.26, 3.122, 9.496], [5.474, 8.246, 12.354], [3.375, 7.465, 6.241], [9.518, 6.581, 5.663], [7.349, 1.729, 11.974], [7.717, 8.217, 6.338], [4.218, 5.784, 9.632], [3.365, 7.484, 7.867], [2.111, 4.739, 6.387], [1.835, 8.106, 11.571], [8.258, 4.146, 8.848], [6.875, 0.624, 7.398], [3.033, 4.495, 7.682], [9.944, 7.774, 7.951], [1.802, 0.533, 19.528], [0.268, 3.156, 11.868], [5.924, 9.937, 6.85], [8.842, 2.826, 8.097], [9.601, 9.415, 10.01], [4.935, 7.755, 5.786], [0.576, 4.932, 6.885], [10.242, 9.147, 5.757], [1.334, 7.943, 9.991], [8.217, 10.225, 9.882], [5.788, 2.678, 9.507], [5.98, 1.523, 8.39], [9.482, 6.896, 10.394], [6.171, 5.71, 15.97], [8.978, 4.199, 10.267], [8.602, 7.743, 12.85], [1.67, 0.915, 8.614], [10.326, 1.927, 6.127], [8.086, 10.448, 8.243], [2.061, 4.116, 10.181], [0.324, 9.977, 16.729], [4.812, 4.993, 15.564], [9.136, 3.097, 15.828], [1.533, 4.483, 23.17], [2.067, 0.49, 15.864], [8.538, 5.928, 21.64], [1.879, 3.541, 19.343], [5.824, 7.151, 16.694], [10.312, 6.949, 18.857], [7.474, 0.864, 17.277], [2.474, 4.626, 16.778], [6.781, 2.092, 21.164], [10.231, 3.373, 19.296], [1.527, 2.039, 23.107], [4.332, 3.568, 18.3], [3.282, 3.335, 22.746], [8.274, 3.215, 18.989], [6.783, 3.342, 22.751], [5.915, 2.587, 16.22], [5.036, 9.734, 23.167], [3.122, 5.244, 18.602], [10.28, 7.335, 21.149], [4.005, 8.214, 15.918], [8.611, 0.346, 19.623], [3.143, 9.722, 17.277], [10.42, -0.053, 18.746], [3.229, 2.07, 19.056], [6.786, 10.062, 21.353], [8.539, 9.74, 23.164], [6.756, 0.026, 18.924], [3.286, 4.806, 21.355], [1.523, 6.09, 19.571], [6.589, 6.745, 18.727], [10.283, 10.061, 21.343], [7.269, 5.683, 14.819], [3.281, 2.085, 21.159], [2.801, 1.806, 17.132], [5.036, 0.676, 21.644], [10.286, 8.589, 22.733], [1.534, 0.673, 21.632], [10.275, 2.089, 21.153], [3.492, 1.901, 14.713], [6.189, 8.707, 18.749], [0.25, 5.952, 15.096], [8.534, 2.047, 23.116], [5.036, 5.924, 21.643], [3.411, 7.276, 17.97], [3.288, 8.587, 22.737], [6.796, 7.34, 21.158], [3.29, 7.333, 21.154], [3.288, 10.058, 21.346], [5.03, 4.486, 23.175], [2.165, 7.407, 15.536], [9.278, 8.767, 18.102], [1.536, 7.292, 23.102], [4.905, 0.713, 19.47], [3.0, 8.871, 19.061], [7.592, 3.034, 17.163], [8.546, 7.296, 23.115], [6.785, 4.813, 21.361], [5.666, 9.713, 15.372], [8.534, 0.68, 21.638], [1.535, 5.92, 21.636], [4.08, 3.239, 16.14], [5.029, 2.042, 23.12], [10.469, 1.857, 18.122], [5.041, 7.293, 23.113], [8.535, 4.49, 23.171], [10.285, 4.807, 21.35], [5.015, 5.896, 19.513], [6.791, 8.59, 22.743], [10.282, 3.336, 22.742], [1.537, 9.734, 23.157], [9.206, 0.928, 14.715], [4.78, 0.471, 13.961], [8.937, 8.713, 15.704], [1.096, 8.655, 19.171], [8.471, 6.336, 19.471], [7.602, 10.363, 15.344], [9.905, 8.791, 16.768], [0.974, 6.95, 15.77], [3.113, 9.791, 14.675], [8.825, 6.893, 14.685], [4.337, 7.639, 12.911], [4.425, 7.325, 14.192], [3.21, 7.446, 12.105], [9.805, 1.974, 15.249], [0.556, 4.131, 16.202], [0.692, 2.129, 15.306], [6.919, 5.049, 17.328], [0.18, 7.493, 16.828], [6.723, 0.858, 13.192], [10.274, 4.962, 17.994]]}, "run_times": ["melt and quench of 2 cells with the learned potential PET-MAD, 64 runs (164 atoms): 2,041 to 6,182 s each on 4 vCPUs (AMD EPYC, Intel Xeon).", "r²SCAN relaxation, 128 runs (164 atoms): 115 to 1,090 s each on 16 vCPUs (AMD EPYC, Intel Xeon).", "HSE06 single point, 4 runs (164 atoms): 442 to 849 s each on 16 vCPUs (AMD EPYC, Intel Xeon)."]}